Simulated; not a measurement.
{"formula": "CaCo2O4", "space_group": "Pnma", "property": "point defect", "of": {"defect": "O vacancy", "site": ["O", "4c", 0.0804, 0.25, 0.5719]}, "method": {"name": "r²SCAN supercell at one k-point, searched from several starting structures in PBEsol, corrected for its size, and set against HSE06's band edges", "program": "VASP 6.6.1, with our DFT code for the band edges and the permittivity, and pydefect 0.10.1 for the correction", "known_error": "Seven anion vacancies' levels were 0.6 eV from measured ones on average; formation energies were 0.5 eV off for Schottky and Frenkel pairs, nearly all in halides, and a like calculation of neutral oxygen vacancies was 0.8 eV off."}, "notes": ["O₂ is taken as no richer than at 1000 K and 1 bar, and all else is at 0 K.", "The remaining notes are on the crystal's structure and ground state.", "A real form can lie above another if it is made at high pressure or temperature. DFT can also misrank two forms, as r²SCAN puts rutile above anatase, and hcp Co above bcc.", "The gap in r²SCAN is typically 20 to 30% too narrow, by our tests."], "caution": "Some of these results are doubtful; see the notes after them.", "values": {"host_band_gap_eV": 3.56, "stable_charges": [1, 0, -1], "transition_levels": [{"charges": "+1/0", "above_valence_band_eV": 1.77, "below_conduction_band_eV": 1.78}, {"charges": "0/-1", "above_valence_band_eV": 2.29, "below_conduction_band_eV": 1.27}], "formation_energy_with_fermi_level_at_valence_band_top_eV": {"+1": 0.5, "0": 2.27, "-1": 4.56}, "formation_energy_with_fermi_level_in_mid_gap_eV": 2.27, "growth_for_these_energies": {"favours_the_defect": "most", "chemical_potentials_from_elements_at_0_K_eV": {"O": -1.66}, "in_equilibrium_with": ["solid CaO from the Materials Project", "solid Co₃O₄ from the Materials Project"]}, "opposite_growth": {"chemical_potentials_from_elements_at_0_K_eV": {"O": -1.55}, "in_equilibrium_with": ["solid CaO from the Materials Project", "solid Ca₂Co₅O₁₀ (structure by analogy)"], "adds_to_formation_energy_eV": 0.1}, "unpaired_electrons": {"+1": 1, "0": 0, "-1": 1}, "capture_of_a_carrier": {"charge_before": 1, "captures": "electron", "zero_phonon_line_eV": 1.78, "relaxation_energy_eV": 0.25, "mean_phonon_energy_meV": 48, "huang_rhys_factor": 5.3, "classical_barrier_to_nonradiative_capture_eV": 2.3, "emission_peak_if_radiative_eV": 1.53, "emission_width_at_300_K_eV": 0.3}}, "structure": {"cell": {"a": 8.763, "b": 2.899, "c": 10.244}, "sites": [["Ca", "4c", 0.2385, 0.25, 0.1638], ["Co", "4c", 0.056, 0.25, 0.3883], ["Co", "4c", 0.0844, 0.25, 0.9024], ["O", "4c", 0.0804, 0.25, 0.5719], ["O", "4c", 0.3026, 0.25, 0.8453], ["O", "4c", 0.3862, 0.25, 0.5235], ["O", "4c", 0.4681, 0.25, 0.288]], "relaxed_in": "r²SCAN", "starting_structure": "a calculated one from the Materials Project"}, "ground_state": {"method": "r²SCAN", "program": "our DFT code", "energy_above_hull_meV_per_atom": 34, "magnetic_order": "none"}, "notes_on_the_results": {"notes": ["Charges from +2 to −2 were calculated, in a supercell of 112 atoms whose images lie 10.5 Å apart. There, at one mean-value k-point, away from Γ, VASP relaxed twelve defect structures with PBEsol, and then, with r²SCAN, the best at each charge that the defect held. A relaxation stops, often at its first step in the second functional, once it is predicted to gain under 4 meV more in the first or 8 meV in the second, and that gain is counted. One that runs out of steps may have up to 50 meV left. The size correction (after Kumagai and Oba) uses a static permittivity of 11.4 to 11.6 by axis. Of three sites it is on the one that is lowest at a charge of +2, by 0.10 and 0.75 eV in PBEsol. Its other charges were started only there, and on another site its levels may differ. Of the four sites that O has, only three were calculated.", "Aligned by the mean electrostatic potential, HSE06's valence-band top lies 1.53 eV below r²SCAN's, and its conduction-band bottom 0.79 eV above r²SCAN's, whose gap is 1.23 eV with the supercell's settings. Unless it is said below, a deep level stays put while those edges move, so its depth changes by that edge's shift.", "At a charge of +1, with one unpaired electron and 51% of the atoms' spin on one Co, its 3 nearest Co (at first 1.89 to 1.92 Å away) move by under 0.05 Å on average. At a charge of 0, its 3 nearest Co (at first 1.89 to 1.92 Å away) move about 0.05 Å inwards. At a charge of −1, with one unpaired electron and 81% of the atoms' spin on three Co, its 3 nearest Co (at first 1.89 to 1.92 Å away) move about 0.05 Å inwards.", "At a charge of +1 the defect can capture an electron from the conduction-band bottom, which frees 1.78 eV. The atoms then move, by 1.2 amu^½ Å in mass-weighted distance, and give 0.25 eV to phonons, so the emission peaks at 1.53 eV. Of that relaxation, 0.08 eV is the correction for the cell's size, mostly for the ions' polarisation beyond it. The motion and its forces are only those within the cell. By the forces that set off that motion, the phonons' mean energy is 48 meV, and so the Huang–Rhys factor is 5.3. That makes the band 0.26 eV wide at half its height in the cold, and 0.30 eV at 300 K. The two states' parabolas cross 2.3 eV up, which is the classical barrier to capture without light. Any error in HSE06's gap passes into these energies. Stiff modes rule the phonons' mean energy, so the Huang–Rhys factor is a lower bound. In our tests in GaN, this method's emission peaks were 0.15 to 0.9 eV too low.", "With the Fermi level at the valence-band top, the formation energy is 9.92 eV at a charge of −2. By these runs that charge is never stable, and in a larger cell the defect may not keep it.", "The host's Co may turn high-spin beside a defect, which wasn't sought, so lower states may have been missed. HSE06 may make the gap of a non-magnetic compound of Co far too wide, as it does pyrite's by over 1 eV, so levels may lie nearer one edge or both than is given. The edges' error also passes into the formation energies of charged states, and of those with a shallow or localised carrier.", "The remaining notes are on the crystal's structure and ground state.", "The crystal lies 34 meV per atom above another structure of this formula, one from the Materials Project in space group Pmmn."]}, "run_times": {"this_property": ["Our DFT code, r²SCAN single point (28 atoms, 40 k-points): 13 s on 4 vCPUs (AMD EPYC).", "Our DFT code, HSE06 single point with band energies (28 atoms, 81 k-points, bands at 4 k-points): 5.1 min on 16 vCPUs (AMD EPYC).", "Our DFT code, r²SCAN single point with band energies (28 atoms, 108 k-points, bands at 4 k-points): 30 s on 4 vCPUs (AMD EPYC).", "Our DFT code, r²SCAN DFPT Γ-point phonons, permittivity and Born charges with their ground state (28 atoms, 108 k-points, further k-points of its own for the field's response): 1.9 min on 16 vCPUs (AMD EPYC).", "pydefect, finite-size charge corrections, 15 runs: 2 to 3 s each on 4 vCPUs, summing to 37 s.", "Its runs, timed or not, include those on the perfect crystal, and any on an element, but not those behind its hull of competing phases."]}}